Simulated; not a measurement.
{"formula": "C7H5FO3", "space_group": "P2_1/c", "property": "Bader charges", "method": {"name": "r²SCAN+rVV10, with Bader's analysis of the density", "program": "our DFT code", "known_error": "In our tests on over 100 crystals, our DFT code's and VASP's mean charges of an element differed by 0.01 e in the median, and by about 0.3 e at most, in perchlorates, where our DFT code's match a calculation with all the electrons."}, "notes": ["Sites are numbered by element in the order of the structure's list, and are given only where an element's atoms differ by 0.05 e or more.", "A Bader charge is not an oxidation state: in a salt it's usually smaller, and in an alloy it also counts how the atoms share the space.", "Our own script averages the atoms' charges, and gives any maximum of the density on a bond between two like atoms of a non-metal or metalloid to those atoms.", "The remaining notes are on the crystal's structure and ground state.", "In a crystal of molecules, the gap in r²SCAN+rVV10 was typically 35 to 45% narrower than by G₀W₀ in our tests."], "values": {"mean_charges_e": {"C": 0.4, "H": 0.31, "O": -1.22, "F": -0.69}, "charges_of_unlike_sites_e": {"C1": 1.63, "C2": 0.03, "C3": -0.04, "C4": 0.0, "C5": 0.62, "C6": 0.5, "C7": 0.03, "H1": 0.07, "H2": 0.66, "H3": 0.11, "H4": 0.64, "H5": 0.08}, "mean_basin_volumes_Å3": {"C": 9.2, "H": 4.3, "O": 15.5, "F": 14.1}}, "structure": {"cell": {"a": 5.207, "b": 5.088, "c": 22.699, "beta": 101.76}, "sites": [["C", "4e", 0.0645, 0.2315, 0.062], ["C", "4e", 0.0768, 0.0262, 0.1074], ["C", "4e", 0.0809, 0.6256, 0.1928], ["C", "4e", 0.1338, 0.1514, 0.3539], ["C", "4e", 0.1384, 0.1498, 0.8965], ["C", "4e", 0.2886, -0.0114, 0.1558], ["C", "4e", 0.2956, 0.7054, 0.6983], ["H", "4e", 0.0823, 0.4723, 0.2261], ["H", "4e", 0.2287, -0.0153, 0.5317], ["H", "4e", 0.3018, 0.0222, 0.3588], ["H", "4e", 0.3222, -0.0277, 0.9642], ["H", "4e", 0.4651, 0.7228, 0.7345], ["O", "4e", 0.1367, 0.7411, 0.9782], ["O", "4e", 0.2697, 0.1173, 0.5648], ["O", "4e", 0.3506, 0.1311, 0.9406], ["F", "4e", 0.4962, 0.1505, 0.1626]], "relaxed_in": "r²SCAN+rVV10", "starting_structure": "a measured one from the Crystallography Open Database"}, "ground_state": {"method": "r²SCAN+rVV10", "program": "our DFT code", "energy_above_hull_meV_per_atom": 215, "magnetic_order": "none"}, "notes_on_the_results": {"notes": ["The remaining notes are on the crystal's structure and ground state.", "Its volume ends 6% smaller than in the measured structure from which it began. The calculation leaves out thermal and zero-point expansion."]}, "run_times": {"this_property": ["Our DFT code, r²SCAN+rVV10 single point with Bader charges (64 atoms, 64 k-points): 36 s on 16 vCPUs (Intel Xeon)."]}}